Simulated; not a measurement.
{"formula": "EuBiW2O9", "space_group": "Pnma", "property": "effective masses", "method": {"name": "r²SCAN without spin–orbit coupling or phonons, as the bare bands' conductivity masses, averaged over each edge's carriers at 300 K", "program": "The DFT code and BoltzTraP2 26.3.1"}, "notes": ["A carrier's mass is the harmonic mean over directions.", "The distance to the next band is the least at one k-point, among the states within 0.1 eV of the edge.", "A density-of-states mass is that of one band with both spins which would hold as many carriers.", "Spin–orbit coupling on its heavy atoms can change the masses markedly.", "The moments are held in their order, which a real crystal may have lost at 300 K. Another order, even of nearly the same energy, can halve or double a heavy mass.", "Values are capped at 50 mₑ. A heavier mass is only rough, and the interpolation's noise can make it far too light.", "Coordinates of k are in the reciprocal axes of the conventional cell.", "The remaining notes are on the crystal's structure and ground state.", "r²SCAN puts Eu's filled 4f levels too high, which narrows the gap of a compound of divalent Eu or closes it, and its volume can be 5% too small. It also binds trivalent Eu too weakly, by about 0.6 eV for each Eu atom beyond its usual error, in our test against measurement.", "Beside the open 4f shell of trivalent Ce, Eu or Yb, the gap in r²SCAN usually opens at the 4f levels, and was 4 to 8 times too narrow in our tests on five oxides.", "r²SCAN can choose the wrong magnetic order, or give one to a crystal that really has none."], "caution": "Some of these results are doubtful; see the notes after them.", "structure": {"cell": {"a": 32.385, "b": 5.664, "c": 3.994}, "sites": [["Eu", "4c", 0.1671, 0.25, 0.2326], ["Bi", "4c", 0.0274, 0.25, 0.8008], ["W", "4c", 0.2942, 0.25, 0.2965], ["W", "4c", 0.4217, 0.25, 0.7946], ["O", "4c", 0.2404, 0.25, 0.2243], ["O", "4c", 0.298, 0.25, 0.7424], ["O", "4c", 0.4275, 0.25, 0.2406], ["O", "8d", 0.0284, 0.5225, 0.234], ["O", "8d", 0.1117, 0.5036, 0.2334], ["O", "8d", 0.1784, 0.0243, 0.729]], "relaxed_in": "r²SCAN", "starting_structure": "a measured one from the Crystallography Open Database"}, "values": {"electron_mass_mₑ": 44, "electron_masses_by_direction_mₑ": {"along c": 20, "along b": "over 50", "along a": "over 50"}, "electron_density_of_states_mass_mₑ": 15, "effective_density_of_conduction_states_at_300_K_per_cm3": 1.5e+21, "conduction_bottom_at": "near k = (0, 0.28, 0.06)", "distance_to_the_next_conduction_band_of_its_spin_eV": 0.0, "distance_to_the_conduction_bottom_of_the_other_spin_eV": 3.02, "hole_mass_mₑ": 4.7, "hole_masses_by_direction_mₑ": {"along c": 2.7, "along b": 3.6, "along a": "over 50"}, "hole_density_of_states_mass_mₑ": 6.7, "effective_density_of_valence_states_at_300_K_per_cm3": 4.4e+20, "valence_top_at": "near k = (0.17, 0.37, 0.5)", "distance_to_the_next_valence_band_of_its_spin_eV": 0.0, "distance_to_the_valence_top_of_the_other_spin_eV": 0.01}, "ground_state": {"method": "r²SCAN", "program": "dft", "energy_above_hull_meV_per_atom": 0, "magnetic_order": "ferromagnetic", "kind_of_order_is_decided_in_this_method": false}, "notes_on_the_results": {"notes": ["Electrons, whose edge lies at a point near k = (0, 0.28, 0.06): 19.9 mₑ along c, 61 along b and 560 along a, with a harmonic mean of 43.8. Their density-of-states mass, that of one band with both spins which would hold as many carriers as all their valleys do, is 15.3 mₑ. At the edge's own wavevector, the next band of its spin lies 0.01 eV higher. Among the states within 0.1 eV of the edge, that vertical distance falls to zero. The other spin's edge lies about 3.02 eV higher.", "Holes, whose edge lies at a point near k = (0.17, 0.37, 0.5): 2.70 mₑ along c, 3.64 along b and over 4600 along a, with a harmonic mean of 4.65. Their density-of-states mass, that of one band with both spins which would hold as many carriers as all their valleys do, is 6.73 mₑ. Two bands of one spin meet at the edge, to within 5 meV. The other spin's edge lies about 0.01 eV lower.", "HSE06 puts the conduction bottom near k = (0.17, 0.3, 0), so the electrons' masses may differ from these.", "HSE06 puts the valence top near k = (0.17, 0.3, 0), so the holes' masses may differ from these.", "The gap of these bands, 0.35 eV, is well under HSE06's, 2.78, so their edges may be other states than the real ones, or have other shapes.", "The remaining notes are on the crystal's structure and ground state.", "Its Eu has a moment of about 6 μB, which marks it as trivalent, or nearly so. The real trivalent ion has no moment in its ground state, since its orbital moment, which is left out here, cancels its spin. r²SCAN also puts its one empty majority-spin 4f level at or just above the Fermi level, which closes any real gap or makes it far too narrow.", "The magnetic order is undecided, since the lowest states are too close to rank with confidence.", "The ground state's band edges weren't searched for again with spin–orbit coupling, so its gap with that may be too wide."], "on_the_method": {"known_error": "We have no test on magnets or on bands as narrow as its electrons' and holes', whose masses depend strongly on the functional, and whose real carriers often hop as small polarons."}}, "run_times": {"this_property": ["r²SCAN single point with band energies, 10 runs (52 atoms, 60 k-points, spin-polarised): from 51 s (bands at 2 k-points) to 4.5 min (bands at 160 k-points) on 16 vCPUs, summing to 29 min.", "BoltzTraP2, band interpolation and Boltzmann transport (52 atoms, 28 bands, 408 irreducible k-points): 12 s on 4 vCPUs (AMD EPYC).", "Together these used 7.7 vCPU-hours."]}}